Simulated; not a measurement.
{"formula": "MgNiSi2O6", "space_group": "C2/c", "property": "Bader charges", "method": {"name": "r²SCAN+U (U = 2.4 eV on Ni), with Bader's analysis of the density", "program": "our DFT code", "known_error": "In our tests on over 100 crystals, our DFT code's and VASP's mean charges of an element differed by 0.01 e in the median, and by about 0.3 e at most, in perchlorates, where our DFT code's match a calculation with all the electrons."}, "notes": ["Sites are numbered by element in the order of the structure's list, and are given only where an element's atoms differ by 0.05 e or more.", "A Bader charge is not an oxidation state: in a salt it's usually smaller, and in an alloy it also counts how the atoms share the space.", "Our own script averages the atoms' charges, and gives any maximum of the density on a bond between two like atoms of a non-metal or metalloid to those atoms.", "The remaining notes are on the crystal's structure and ground state.", "In our tests on oxides of divalent Mn or Ni, the gap in r²SCAN with a U was mostly too narrow, by up to 1.8 eV.", "r²SCAN+U can choose the wrong magnetic order, or give one to a crystal that really has none."], "caution": "The crystal's structure or ground state is in some doubt; see the notes after the results.", "structure": {"cell": {"a": 9.393, "b": 8.787, "c": 4.976, "beta": 102.12}, "sites": [["Mg", "4e", 0, 0.2687, 0.25], ["Ni", "4e", 0, 0.9057, 0.25], ["Si", "8f", 0.2007, 0.4097, 0.7891], ["O", "8f", 0.1227, 0.0919, 0.1412], ["O", "8f", 0.121, 0.2656, 0.6328], ["O", "8f", 0.1463, 0.4408, 1.0835]], "relaxed_in": "r²SCAN+U (U = 2.4 eV on Ni)", "starting_structure": "a calculated one from the Materials Project"}, "values": {"mean_charges_e": {"Mg": 1.78, "Ni": 1.38, "Si": 3.31, "O": -1.63}, "charges_of_unlike_sites_e": {"O1": -1.58, "O2": -1.61, "O3": -1.71}, "mean_basin_volumes_Å3": {"Mg": 4.8, "Ni": 8.6, "Si": 2.8, "O": 13.6}}, "ground_state": {"method": "r²SCAN+U", "program": "our DFT code", "energy_above_hull_meV_per_atom": 14, "magnetic_order": "antiferromagnetic"}, "notes_on_the_results": {"notes": ["The remaining notes are on the crystal's structure and ground state.", "The crystal's relaxation moved far from the starting structure."]}, "run_times": {"this_property": ["Our DFT code, r²SCAN+U single point with Bader charges (40 atoms, 108 k-points, spin-polarised): 56 s on 16 vCPUs (AMD EPYC)."]}}